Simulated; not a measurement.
{"formula": "Nb2CBi2", "space_group": "R-3m", "property": "Bader charges", "method": {"name": "r²SCAN+rVV10, with Bader's analysis of the density", "program": "our DFT code", "known_error": "In our tests on over 100 crystals, our DFT code's and VASP's mean charges of an element differed by 0.01 e in the median, and by about 0.3 e at most, in perchlorates, where our DFT code's match a calculation with all the electrons."}, "notes": ["A Bader charge is not an oxidation state: in a salt it's usually smaller, and in an alloy it also counts how the atoms share the space.", "Our own script averages the atoms' charges, and gives any maximum of the density on a bond between two like atoms of a non-metal or metalloid to those atoms.", "Electrons between the atoms, as in an electride, count as an atom's unless the density has a maximum there.", "The values leave out spin–orbit coupling."], "structure": {"cell": {"a": 3.327, "c": 32.557}, "sites": [["Nb", "6c", 0, 0, 0.367], ["C", "3a", 0, 0, 0], ["Bi", "6c", 0, 0, 0.2255]], "relaxed_in": "r²SCAN+rVV10", "starting_structure": "a calculated one, made by putting other elements into a structure from the Materials Project or the Crystallography Open Database and relaxing it with the learned potential PET-OMat"}, "values": {"mean_charges_e": {"Nb": 1.29, "C": -1.9, "Bi": -0.33}, "mean_basin_volumes_Å3": {"Nb": 14.1, "C": 12.0, "Bi": 31.9}}, "ground_state": {"method": "r²SCAN+rVV10", "program": "our DFT code", "energy_above_hull_meV_per_atom": 28, "magnetic_order": "none"}, "run_times": {"this_property": ["Our DFT code, r²SCAN+rVV10 single point with Bader charges (5 atoms, 1,024 k-points): 15 s on 4 vCPUs (AMD EPYC)."]}}